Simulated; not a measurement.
{"formula": "LiMnIO6", "space_group": "P312", "property": "electric field gradients and quadrupole couplings", "method": {"name": "r²SCAN", "program": "dft", "known_error": "In our tests on 74 crystals, none a known magnet or with a U, 83 quadrupole couplings lay typically 10% from the measured ones, but small ones can be far off, and in four salts with nearly degenerate d orbitals Fe's Mössbauer splittings were mostly 1.6 to 3 times too large."}, "notes": ["The gradients are for atoms at rest. Vzz is the tensor's principal value of largest size. A coupling is the size of eQVzz/h, for the isotope's tabulated quadrupole moment Q (Stone, IAEA, INDC(NDS)-0833, 2021).", "Spin–orbit coupling is left out, which can move the gradients at and beside I. In our tests it moved some heavy elements' by next to nothing, and Bi's in Bi₂Se₃ by over half.", "The gradients are those of the magnetic state, whose order, uneven filling of the orbitals or slight distortion can give a site a gradient or an asymmetry that the structure's symmetry forbids. Where it makes a site's atoms differ, the largest is given. An NQR line leaves out the hyperfine field of that order, which would split it.", "The remaining notes are on the crystal's structure and ground state.", "r²SCAN can choose the wrong magnetic order, or give one to a crystal that really has none."], "caution": "Some of these results are doubtful; see the notes after them.", "values": {"sites": {"Li": {"Vzz_1e21_V_per_m2": -0.016, "asymmetry": 0.02, "isotope": "7Li", "quadrupole_coupling_size_MHz": 0.015, "highest_NQR_line_MHz": 0.008}, "Mn": {"Vzz_1e21_V_per_m2": 0.99, "asymmetry": 0.02, "isotope": "55Mn", "quadrupole_coupling_size_MHz": 7.9, "highest_NQR_line_MHz": 2.37}, "I": {"Vzz_1e21_V_per_m2": 3.57, "asymmetry": 0.05, "Vzz_axis": "along c", "isotope": "127I", "quadrupole_coupling_size_MHz": 59.5, "highest_NQR_line_MHz": 17.8}, "O": {"Vzz_1e21_V_per_m2": 12.2, "asymmetry": 0.85, "isotope": "17O", "quadrupole_coupling_size_MHz": 7.53, "highest_NQR_line_MHz": 2.04}}}, "structure": {"cell": {"a": 4.964, "c": 4.699}, "sites": [["Li", "1a", 0, 0, 0], ["Mn", "1d", "1/3", "2/3", 0.5], ["I", "1f", "2/3", "1/3", 0.5], ["O", "6l", 0.3666, 0.0014, 0.7213]], "relaxed_in": "r²SCAN", "starting_structure": "a calculated one, made by putting other elements into a structure from the Materials Project or the Crystallography Open Database and relaxing it with the learned potential PET-OMat"}, "ground_state": {"method": "r²SCAN", "program": "dft", "energy_above_hull_meV_per_atom": 18, "magnetic_order": "antiferromagnetic"}, "notes_on_the_results": {"notes": ["By Löwdin's projections, I's p orbital along the axis of Vzz holds 0.81 electrons, and the two across it 0.83 each on average. These counts move charge from anions to cations, so they compare only between sites with like neighbours, and to about 0.03 electron. In our tests an imbalance of under 0.2 electron followed the gradient poorly.", "Where the asymmetry is near 1, Vzz's sign and axis say little.", "The remaining notes are on the crystal's structure and ground state.", "Without a U, the gap in r²SCAN of a compound with moments on an open d shell can be several times too narrow."]}, "run_times": {"this_property": ["r²SCAN single point with electric field gradients (18 atoms, 256 k-points, spin-polarised): 13 s on 16 vCPUs (AMD EPYC).", "r²SCAN single point (18 atoms, 256 k-points, spin-polarised): 17 s on 16 vCPUs (AMD EPYC).", "Together these used 8.0 vCPU-minutes."]}}